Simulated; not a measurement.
{"formula": "AgPb2Br5", "space_group": "C2/c", "property": "Seebeck coefficient against doping and temperature", "of": {"carriers": "electrons"}, "method": {"name": "Boltzmann equation at a constant relaxation time, on r²SCAN's bands with spin–orbit coupling and without rVV10", "program": "The DFT code and BoltzTraP2 26.3.1", "known_error": "In our only tests with gaps over 1 eV in r²SCAN, on three oxides and TiCoSb, whose gaps reach 2.2 eV, it fell short of all 14 measured coefficients, typically by a third. Our checks add no k-points between the lines that a note describes, so a value can occasionally be off by several times what they show, above all where many bands cross near an edge, as in a supercell."}, "notes": ["Each mass is that of one parabolic band with as many electrons and the same conductivity or Seebeck coefficient.", "The values without an axis are for grains of all orientations side by side. In so low a symmetry the axes are the conductivity's principal ones, which are found anew at each doping and temperature.", "While one sign of carrier conducts, the coefficient depends on how the relaxation time changes with energy, and not on its length. The second set of values has scattering in proportion to the density of states, which in doped crystals missed measurements by more, nearly always falling short, and sometimes had the wrong sign.", "The highest power factor is sought among the dopings of 10¹⁷ to 10²¹ per cm³ that give the coefficient the carriers' own sign, and leave the Fermi level within 0.5 eV of the gap.", "Doping only moves the Fermi level in the static crystal's bands, which is crude at 10²¹ per cm³. Phonon drag and polarons are left out, and whether the crystal can be so doped or so heated isn't calculated.", "The remaining notes are on the crystal's structure and ground state.", "r²SCAN+rVV10 puts Cu's and Ag's filled d levels too high, so such a compound's gap is typically 1 to 2 eV too narrow, and can close.", "With spin–orbit coupling a gap in r²SCAN+rVV10 is usually too narrow, so it needn't be nearer the real one than the gap without."], "values": {"net_doping_per_cm3": [1e+18, 1e+19, 1e+20, 1e+21], "seebeck_coefficient_microvolt_per_K": {"300 K": [-646, -448, -251, -73], "600 K": [-706, -508, -310, -114], "900 K": [-734, -536, -337, -136]}, "seebeck_coefficient_with_scattering_by_density_of_states_microvolt_per_K": {"300 K": [-619, -421, -224, -39], "600 K": [-676, -478, -280, -85], "900 K": [-709, -512, -313, -116]}, "seebeck_coefficient_by_axis_microvolt_per_K": {"best conducting": {"300 K": [-638, -440, -243, -63], "600 K": [-697, -499, -300, -105], "900 K": [-726, -528, -329, -129]}, "second": {"300 K": [-672, -474, -277, -94], "600 K": [-729, -531, -332, -131], "900 K": [-750, -552, -353, -149]}, "third": {"300 K": [-633, -435, -239, -60], "600 K": [-693, -495, -296, -100], "900 K": [-722, -525, -326, -126]}}, "conductivity_over_relaxation_time_1e18_per_ohm_m_s": {"300 K": [0.015, 0.15, 1.5, 13], "600 K": [0.012, 0.12, 1.2, 10], "900 K": [0.0097, 0.097, 0.96, 8.1]}, "conductivity_over_relaxation_time_by_axis_1e18_per_ohm_m_s": {"best conducting": {"300 K": [0.025, 0.24, 2.4, 18], "600 K": [0.018, 0.18, 1.8, 14], "900 K": [0.014, 0.14, 1.4, 11]}, "second": {"300 K": [0.012, 0.12, 1.2, 13], "600 K": [0.012, 0.12, 1.2, 11], "900 K": [0.01, 0.1, 0.99, 9.0]}, "third": {"300 K": [0.0098, 0.097, 0.94, 7.1], "600 K": [0.0071, 0.071, 0.69, 5.4], "900 K": [0.0053, 0.053, 0.52, 4.1]}}, "undoped_seebeck_coefficient_microvolt_per_K": {"900 K": 399}, "undoped_seebeck_coefficient_with_scattering_by_density_of_states_microvolt_per_K": {"900 K": 806}, "undoped_seebeck_coefficient_by_axis_microvolt_per_K": {"best conducting": {"900 K": 568}, "second": {"900 K": 742}, "third": {"900 K": -1005}}, "undoped_conductivity_over_relaxation_time_1e18_per_ohm_m_s": {"900 K": 0.00024}, "undoped_conductivity_over_relaxation_time_by_axis_1e18_per_ohm_m_s": {"best conducting": {"900 K": 0.00035}, "second": {"900 K": 0.00027}, "third": {"900 K": 0.00011}}, "undoped_carriers_of_each_sign_per_cm3": {"900 K": 7600000000000000.0}, "fermi_level_above_the_conduction_band_bottom_eV": {"300 K": [-0.14, -0.08, -0.01, 0.09], "600 K": [-0.32, -0.21, -0.08, 0.07], "900 K": [-0.53, -0.35, -0.17, 0.04]}, "conductivity_mass_in_electron_masses": {"300 K": [1.8, 1.8, 1.9, 2.2], "600 K": [2.3, 2.3, 2.3, 2.8], "900 K": [2.9, 2.9, 2.9, 3.5]}, "seebeck_mass_in_electron_masses": {"300 K": [3.3, 3.3, 3.2, 2.5], "600 K": [2.6, 2.6, 2.6, 2.1], "900 K": [2.1, 2.1, 2.1, 1.8]}, "highest_power_factor_over_relaxation_time_1e10_W_per_m_K2_s": {"300 K": 11, "600 K": 17, "900 K": 17}, "doping_at_that_power_factor_per_cm3": {"300 K": 3e+20, "600 K": 4e+20, "900 K": 5e+20}, "seebeck_coefficient_at_that_power_factor_microvolt_per_K": {"300 K": -168, "600 K": -185, "900 K": -194}, "gap_of_these_bands_eV": 1.73}, "structure": {"cell": {"a": 16.569, "b": 7.035, "c": 7.978, "beta": 96.23}, "sites": [["Ag", "4c", 0.25, 0.25, 0], ["Pb", "8f", 0.1041, 0.231, 0.566], ["Br", "4e", 0, 0.0761, 0.25], ["Br", "8f", 0.0873, 0.3811, 0.9235], ["Br", "8f", 0.2212, 0.0876, 0.3176]], "relaxed_in": "r²SCAN+rVV10", "starting_structure": "a measured one from the Crystallography Open Database"}, "ground_state": {"method": "r²SCAN+rVV10", "program": "dft", "energy_above_hull_meV_per_atom": 0, "magnetic_order": "none"}, "notes_on_the_results": {"notes": ["The bands have a gap of 1.73 eV, against a gap of 2.34 eV without spin–orbit coupling.", "Within 0.3 eV of their bottom, the conduction bands have minima at a point near k = (0.97, 0.27, 0.1) (2 valleys) and at the zone-boundary point k = (1, 0, 0) (one valley, 0.10 eV higher). Here k is in the reciprocal axes of the conventional cell. Valleys with a barrier of under 15 meV between them count as one. Where two bands cross, the interpolation can make the crossing look like a valley.", "The sums count the calculated bands' states within 1.2 eV of the band edges, with BoltzTraP2's limit on the Fermi function's argument (fd._FD_XMAX) set to 60. For the second set, our script finds the mean squared velocity at each energy in bins of 0.005 meV, on up to eight randomly shifted k-meshes.", "BoltzTraP2 interpolated the bands from 647 k-points that symmetry leaves distinct, and misses further points near the edges by about 1 meV. The crystal's lattice planes lie up to 8.2 Å apart, so each k-point near a band edge was put on a line of 16 across the zone, at right angles to those planes. As a check, the sums were repeated with lines of half as many, and with a Fourier series that is smoother from one line to the next, each time with other random shifts. That changes the given tables of Seebeck coefficients and conductivities by 2% or less, with a coefficient's size taken as at least 86 μV/K and at most 500.", "The undoped values hang on the gap, and the coefficient above all on the assumption that electrons and holes have the same relaxation time. At 900 K they hold only for a perfect crystal, since a real one's defects can outnumber so few carriers. At 300 and 600 K so few carriers cross the gap that they aren't given."]}, "run_times": {"this_property": ["r²SCAN single point (16 atoms, 30 k-points): 13 s on 4 vCPUs (AMD EPYC).", "r²SCAN single point (16 atoms, 100 k-points): 11 s on 16 vCPUs (AMD EPYC).", "r²SCAN single point with band energies, 2 runs (16 atoms, 30 k-points): 6 s (bands at 29 k-points) and 12 s (bands at 64 k-points) on 16 vCPUs (AMD EPYC).", "r²SCAN single point with band energies (16 atoms, 30 k-points, bands at 15 k-points): 24 s on 4 vCPUs (AMD EPYC).", "r²SCAN+SOC single point with band energies, 2 runs (16 atoms, 30 k-points): 20 s (bands at 31 k-points) and 94 s (bands at 134 k-points) on 16 vCPUs (AMD EPYC).", "r²SCAN+SOC single point with band energies, 3 runs (16 atoms, 30 k-points): from 3.4 min (bands at 174 k-points) to 5.6 min (bands at 175 k-points) on 16 vCPUs (Intel Xeon), summing to 13 min.", "BoltzTraP2, band interpolation and Boltzmann transport, 3 runs (16 atoms, 9 bands): from 13 s to 17 s (both of those: 647 irreducible k-points) on 4 vCPUs (Intel Xeon), summing to 44 s.", "BoltzTraP2, band interpolation and search for valleys (16 atoms, 9 bands, 129 irreducible k-points): 2 s on 4 vCPUs (AMD EPYC).", "Together these used 4.1 vCPU-hours."]}}